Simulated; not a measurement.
{"formula": "PbCrO4", "space_group": "P2_1/c", "property": "the elastic constants, and the bulk, shear and Young's moduli", "method": {"name": "small strains, starting from the crystal as relaxed in AM05", "program": "VASP 6.6.1", "run_in": "AM05", "as_run": ["VASP strained the relaxed crystal, in AM05."], "by_quantity": ["bulk modulus: AM05, Hill's mean"], "in_general": "The cell is strained slightly along each independent direction, its atoms are relaxed, and the elastic constants are read from the stresses, in the ground state's own method and magnetic order. The moduli are Hill's means for a dense polycrystal at 0 K. They say how a perfect crystal gives at first, and nothing of when it yields or breaks. Our DFT code, VASP or ABINIT gives the forces and stresses, and our own scripts fit the constants to them. Outside our DFT code they also relax the atoms, and they correct VASP's stress for its cutoff."}, "notes": ["VASP strained the relaxed crystal, in AM05."], "caution": "Some of these results are doubtful; see the notes after them.", "structure": {"cell": {"a": 6.81, "b": 7.521, "c": 8.738, "beta": 126.53}, "sites": [["Pb", "4e", 0.1886, 0.1332, 0.2849], ["Cr", "4e", 0.3169, 0.6656, 0.2014], ["O", "4e", 0.146, 0.654, 0.6257], ["O", "4e", 0.1842, 0.5148, 0.2471], ["O", "4e", 0.3492, 0.5955, 0.037], ["O", "4e", 0.4058, 0.2099, 0.1127]], "relaxed_in": "AM05", "starting_structure": "a measured one from the Crystallography Open Database"}, "values": {"bulk_modulus_in_GPa": 31, "shear_modulus_in_GPa": 17, "Young's_modulus_in_GPa": 42}, "notes_on_the_results": {"notes": ["Elastic constants in GPa (atoms relaxed under strains of about 1%, x along a and y in the plane of a and b): C₁₁ = 85.1, C₁₂ = 4.7, C₁₃ = 23.7, C₂₂ = 47.9, C₂₃ = 28.1, C₃₃ = 44.7, C₄₄ = 23.7, C₅₅ = 14.3, C₆₆ = 16.8, C₁₅ = 0.5, C₂₅ = −6.0, C₃₅ = −2.1, C₄₆ = −6.5.", "A polycrystal, by Hill's mean: bulk modulus 31.4 GPa, shear modulus 16.5 GPa, Young's modulus 42.2 GPa, Poisson's ratio 0.28. The crystal is so anisotropic that the mean is only a rough guide, since Reuss's and Voigt's bounds put the shear modulus between 14.0 and 19.0 GPa."]}, "run_times": {"this_calculation": ["The learned potential PET-OMat, finite-difference Hessian to precondition DFT's relaxation, 9 runs (24 atoms): 10 to 13 s each on 4 vCPUs (Intel Xeon), summing to 1.7 min.", "VASP, AM05 relaxation in a fixed cell for the elastic constants, 9 runs (24 atoms, 60 k-points): from 6.8 min (2 steps) to 32 min (8 steps) on 32 vCPUs, summing to 2.5 h.", "Together these used 80 vCPU-hours."]}}